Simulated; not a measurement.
{"formula": "CsRbCd2F6", "space_group": "P4/mmm", "property": "spin–orbit splittings at the band edges", "method": {"name": "r²SCAN with spin–orbit coupling", "program": "dft", "known_error": "In our tests on 11 semiconductors with no atom heavier than tellurium, r²SCAN's split-off energies were typically 5% under the measured ones (in Carrier and Wei, arXiv:cond-mat/0403409), while its gaps are usually too narrow, and its spin splittings have had only one test against measurement (Sakano et al., arXiv:1205.3005)."}, "notes": ["The bands, and so the gap, were made self-consistent with spin–orbit coupling, with no atom moved.", "The crystal has an inversion, which with time reversal keeps every level twofold, so no band's spins are split.", "Coordinates of k are in the reciprocal axes of the conventional cell.", "The remaining notes are on the crystal's structure and ground state.", "The gap of a halide in r²SCAN is typically 25 to 35% too narrow, by our tests."], "values": {"r²SCAN_gap_without_the_coupling_eV": 4.06, "r²SCAN_gap_with_the_coupling_eV": 4.05, "valence_top_at": "near k = (0.5, 0.17, 0)", "conduction_bottom_at": "Γ", "valence_spin_splitting_meV": 0, "valence_spin_splitting_coefficient_α_eV_Å": 0, "conduction_spin_splitting_meV": 0, "conduction_spin_splitting_coefficient_α_eV_Å": 0}, "structure": {"cell": {"a": 4.445, "c": 8.887}, "sites": [["Cs", "1a", 0, 0, 0], ["Rb", "1b", 0, 0, 0.5], ["Cd", "2h", 0.5, 0.5, 0.252], ["F", "1c", 0.5, 0.5, 0], ["F", "1d", 0.5, 0.5, 0.5], ["F", "4i", 0, 0.5, 0.257]], "relaxed_in": "r²SCAN", "starting_structure": "a calculated one, made by putting other elements into a structure from the Materials Project or the Crystallography Open Database and relaxing it with the learned potential PET-OMat"}, "ground_state": {"method": "r²SCAN", "program": "dft", "energy_above_hull_meV_per_atom": 0, "magnetic_order": "none"}, "notes_on_the_results": {"notes": ["Without the coupling, the valence edge at M has three levels within 10 meV. With it, the second pair of levels there lies 8.3 meV lower than the first, and the third 11 meV lower. The closest fit to one threefold level has a split-off energy of 2.5 meV. That doesn't count as a value, since unrelated levels can fit so small an energy by chance.", "Without the coupling, the conduction edge isn't a threefold level that lies clear of the other bands, so it gets no split-off energy."]}, "run_times": {"this_property": ["r²SCAN+SOC single point with band energies (10 atoms, 75 k-points, with a search for the band edges over many further k-points): 9 s on 16 vCPUs (AMD EPYC)."]}}